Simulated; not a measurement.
{"formula": "Mg5PdAu2", "space_group": "Pbam", "property": "electric field gradients and quadrupole couplings", "method": {"name": "r²SCAN", "program": "our DFT code", "known_error": "These runs use's own PAW data, which differ from the ground state's."}, "notes": ["The gradients are for atoms at rest. Vzz is the tensor's principal value of largest size. A coupling is the size of eQVzz/h, for the isotope's tabulated quadrupole moment Q (Stone, IAEA, INDC(NDS)-0833, 2021). A site's number counts its element's sites in the structure's order.", "Spin–orbit coupling is left out, which can move the gradients at and beside Au. In our tests it moved some heavy elements' by next to nothing, and Bi's in Bi₂Se₃ by over half."], "caution": "Some of these results are doubtful; see the notes after them.", "values": {"sites": {"Mg1": {"Vzz_1e21_V_per_m2": 0.82, "asymmetry": 0.18, "isotope": "25Mg", "quadrupole_coupling_size_MHz": 3.93, "highest_NQR_line_MHz": 1.17}, "Mg2": {"Vzz_1e21_V_per_m2": 0.3, "asymmetry": 0.54, "isotope": "25Mg", "quadrupole_coupling_size_MHz": 1.43, "highest_NQR_line_MHz": 0.408}, "Mg3": {"Vzz_1e21_V_per_m2": 0.42, "asymmetry": 0.52, "isotope": "25Mg", "quadrupole_coupling_size_MHz": 2.0, "highest_NQR_line_MHz": 0.573}, "Pd": {"Vzz_1e21_V_per_m2": -1.45, "asymmetry": 0.52, "isotope": "105Pd", "quadrupole_coupling_size_MHz": 23.2, "highest_NQR_line_MHz": 6.64}, "Au": {"Vzz_1e21_V_per_m2": 8.05, "asymmetry": 0.45, "Vzz_axis": "at 33° to its shortest bond (to Mg)", "isotope": "197Au", "quadrupole_coupling_size_MHz": 106, "highest_NQR_line_MHz": 55.0}}}, "structure": {"cell": {"a": 5.74, "b": 11.196, "c": 4.445}, "sites": [["Mg", "2a", 0, 0, 0], ["Mg", "4g", 0.1076, 0.2669, 0], ["Mg", "4h", 0.1719, 0.6073, 0.5], ["Pd", "2c", 0, 0.5, 0], ["Au", "4h", 0.1583, 0.8634, 0.5]], "relaxed_in": "r²SCAN", "starting_structure": "a calculated one from the Alexandria database"}, "ground_state": {"method": "r²SCAN", "program": "our DFT code", "energy_above_hull_meV_per_atom": 33, "magnetic_order": "none"}, "notes_on_the_results": {"notes": ["At Au, a coarser mesh of k-points changes the gradient by 6%.", "By Löwdin's projections in our DFT code, Au's d orbitals hold 9.83 electrons, and dxy + dx²−y² − (dxz + dyz)/2 − dz² is −0.01, with z along the axis of Vzz. These counts move charge from anions to cations, so they compare only between sites with like neighbours, and to about 0.03 electron. A positive imbalance makes Vzz more positive, but uneven p orbitals, which aren't counted, often outweigh it.", "The gradient at Pd is what is left of large parts that cancel. In our repeats of gradients over 0.3 × 10²¹ V/m² that passed our other checks, our DFT code's and VASP's sizes differed by over a quarter at 3 of 36 sites of Pd.", "The gradient at Au is less sure than the known error says. Those of linear gold(I) were 11 to 38% too small, and those of square-planar gold(III) up to 1.9 mm/s off, most of all where the measured one is near zero.", "At Mg1, Mg2, Mg3 and Pd, a coarser mesh of k-points may change the gradient by up to a quarter, or by 0.04 × 10²¹ V/m² where it is small."]}, "run_times": {"this_property": ["Our DFT code, r²SCAN single point with electric field gradients (16 atoms, 640 k-points): 2.2 min on 4 vCPUs (Intel Xeon).", "Our DFT code, r²SCAN single point with electric field gradients on a coarser k-mesh as a check (16 atoms, 288 k-points): 81 s on 4 vCPUs (Intel Xeon).", "Our DFT code, r²SCAN single point (16 atoms, 336 k-points): 21 s on 16 vCPUs (AMD EPYC).", "Together these used 20 vCPU-minutes."]}}